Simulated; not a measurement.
{"series": "The hops that limit the travel of guests between the sites in zinc-blende ZnSe, at the charge 0", "what_changes": "the guest", "about": "These values are gathered from the members' own records, and the series may have further members that aren't given here. A pair of members is compared in the methods that have both. The methods disagree on it if two put it in opposite orders, each by more than any stated margin, and it's otherwise too close to tell if one is within that margin. Signs are counted likewise. A percentage is null where the mean size is within the margin. Agreement between methods doesn't show that they're right.", "quantities": [{"quantity": "the migration volume, in Å³", "methods_and_checks": ["Plane-wave PAW DFT, from supercells' stresses, with each method on its own lattice. This kind missed its check against measurements. The main methods missed five measured migration volumes, all small, by 93% of their mean size on average. Only one was in a host with a gap, germanium, where r²SCAN has the right sign but over twice the size. No saddle's anisotropy was checked. A migration volume can depend on the supercell's size, mostly in oxides and Ge. In r²SCAN a larger supercell changed 13 of 77 migration volumes by over 10% and 0.5 Å³, with a median of 19% among those. Ten of them were among the 32 in oxides, and two among the five in Ge."], "members": [{"member": "an interstitial Ar", "r²SCAN": -0.5, "HSE06": 0.0, "PBEsol": -1.1}, {"member": "an interstitial Ge", "r²SCAN": -1.8, "DD-r²SCAN": -1.6}, {"member": "an interstitial He", "r²SCAN": 2.8, "HSE06": 2.9, "PBEsol": 2.7}, {"member": "an interstitial N", "r²SCAN": 0.4, "HSE06": 0.4, "PBEsol": 0.5}, {"member": "an interstitial Ni", "r²SCAN": -0.8, "HSE06": -0.6, "PBEsol": -1.4}, {"member": "an interstitial Pt", "r²SCAN": -5.2, "HSE06": -6.1, "PBEsol": -4.4}, {"member": "an interstitial Ru", "r²SCAN": 9.9, "HSE06": 11.1, "PBEsol": 9.5}, {"member": "an interstitial S", "r²SCAN": 1.1, "HSE06": 1.0, "PBEsol": 1.9}, {"member": "an interstitial Si", "r²SCAN": -2.8, "HSE06": -2.7, "PBEsol": -2.1}, {"member": "an interstitial Sn", "r²SCAN": -5.7, "HSE06": -4.9, "PBEsol": -4.8}], "agreement": {"margin": 0.7, "all methods": {"on_each_member's_sign": {"agree": 7, "disagree": 0, "too_close_to_tell": 3}, "on_each_pair's_order": {"agree": 31, "disagree": 0, "too_close_to_tell": 5}}, "HSE06 against r²SCAN": {"on_each_member's_sign": {"agree": 6, "disagree": 0, "too_close_to_tell": 3}, "on_each_pair's_order": {"agree": 32, "disagree": 0, "too_close_to_tell": 4}, "mean_difference": 0.211, "mean_absolute_difference_as_percent_of_the_mean_size": 13.4, "mean_absolute_difference_in_changes_between_members_as_percent_of_their_mean_size": 12.8}, "PBEsol against r²SCAN": {"on_each_member's_sign": {"agree": 7, "disagree": 0, "too_close_to_tell": 2}, "on_each_pair's_order": {"agree": 32, "disagree": 0, "too_close_to_tell": 4}, "mean_difference": 0.178, "mean_absolute_difference_as_percent_of_the_mean_size": 17.1, "mean_absolute_difference_in_changes_between_members_as_percent_of_their_mean_size": 14.0}}}]}